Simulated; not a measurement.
{"formula": "LiCl·H2O", "space_group": "Cmcm", "property": "point defect", "of": {"defect": "O vacancy"}, "method": {"name": "r²SCAN supercell at one k-point, searched from several starting structures in PBEsol, corrected for its size, and set against HSE06's band edges", "program": "VASP 6.6.1, with our DFT code for the band edges and the permittivity, and pydefect 0.10.1 for the correction", "known_error": "Seven anion vacancies' levels were 0.6 eV from measured ones on average; formation energies were 0.5 eV off for Schottky and Frenkel pairs, nearly all in halides, and a like calculation of neutral oxygen vacancies was 0.8 eV off."}, "notes": ["Charges from +2 to 0 were calculated, in a supercell of 80 atoms whose images lie 10.7 Å apart. There, at one mean-value k-point, away from Γ, VASP relaxed eight defect structures with PBEsol, and then, with r²SCAN, the best at each charge that the defect held. A relaxation stops, often at its first step in the second functional, once it is predicted to gain under 4 meV more in the first or 8 meV in the second, and that gain is counted. One that runs out of steps may have up to 50 meV left. The size correction (after Kumagai and Oba) uses a static permittivity of 8.6 to 9.5 by axis.", "The remaining notes are on the crystal's structure and ground state.", "The gap in r²SCAN is typically 20 to 30% too narrow, by our tests."], "caution": "Some of these results are doubtful; see the notes after them.", "values": {"host_band_gap_eV": 6.94, "stable_charges": [2, 0], "further_charges_may_be_stable": true, "transition_levels": [{"charges": "+2/0", "above_valence_band_eV": 1.99, "below_conduction_band_eV": 4.95}], "formation_energy_with_fermi_level_at_valence_band_top_eV": {"+2": -2.16, "0": 1.82}, "formation_energy_with_fermi_level_in_mid_gap_eV": 1.82, "growth_for_these_energies": {"favours_the_defect": "most", "chemical_potentials_from_elements_at_0_K_eV": {"O": -1.81}, "in_equilibrium_with": ["H₂ gas at 1000 K and 1 bar", "solid LiCl from the Materials Project"]}, "opposite_growth": {"chemical_potentials_from_elements_at_0_K_eV": {"O": -1.1}, "in_equilibrium_with": ["O₂ gas at 1000 K and 1 bar"], "adds_to_formation_energy_eV": 0.71}}, "structure": {"cell": {"a": 7.592, "b": 7.681, "c": 7.591}, "sites": [["Li", "4a", 0, 0, 0], ["Li", "4c", 0, 0.3197, 0.25], ["O", "8f", 0, 0.2652, 0.507], ["H", "16h", 0.1004, 0.3147, 0.5705], ["Cl", "8g", 0.2389, 0.0248, 0.25]], "relaxed_in": "r²SCAN", "starting_structure": "a measured one from the Crystallography Open Database"}, "ground_state": {"method": "r²SCAN", "program": "our DFT code", "energy_above_hull_meV_per_atom": 0, "magnetic_order": "none"}, "notes_on_the_results": {"notes": ["Aligned by the mean electrostatic potential, HSE06's valence-band top lies 0.59 eV below r²SCAN's, and its conduction-band bottom 0.20 eV above r²SCAN's, whose gap is 6.15 eV with the supercell's settings. Unless it is said below, a deep level stays put while those edges move, so its depth changes by that edge's shift.", "The level (+2/0) takes more than one electron at once (negative U), and there the charge +1 lies 1.93 eV higher.", "At a charge of +2, one H atom nearby moves 1.7 Å away from the site, and then has 2 Cl at 1.44 to 1.73 Å, while one other H atom moves 1.4 Å away from the site. At a charge of 0, its 2 nearest H (at first 0.98 Å away) move about 0.55 Å inwards.", "No run was made at a negative charge, since the search stops where PBEsol shows no level of the defect's own for more electrons, so such a state isn't ruled out.", "With the Fermi level at the conduction-band bottom, Cl on O's site and a distant vacancy of Cl together cost 2.3 eV less, so there this vacancy may turn into such a pair.", "With the Fermi level at the valence-band top, the formation energy is 1.76 eV at a charge of +1. By these runs that charge is never stable.", "Cl₂, H₂ and O₂ are taken as no richer than at 1000 K and 1 bar, and all else is at 0 K. With the Fermi level less than 1.08 eV above the valence-band top its energy is below zero, so it would form until it had pushed the Fermi level back.", "Only the nearest neighbours are listed, so longer bonds may be left out. HSE06 often makes so wide a gap too narrow, by a few tenths of an eV or, in the widest, by over 2 eV, so levels may lie further from one edge or both than is given, and one just inside the true gap may be missed. The edges' error also passes into the formation energies of charged states, and of those with a shallow or localised carrier."]}, "run_times": {"this_property": ["Our DFT code, r²SCAN single point (20 atoms, 36 k-points): 7 s on 4 vCPUs (AMD EPYC).", "Our DFT code, HSE06 single point with band energies (20 atoms, 32 k-points, bands at 1 k-point): 22 s on 16 vCPUs (AMD EPYC).", "Our DFT code, r²SCAN single point with band energies (20 atoms, 108 k-points, bands at 4 k-points): 10 s on 4 vCPUs (AMD EPYC).", "Our DFT code, r²SCAN DFPT Γ-point phonons, permittivity and Born charges with their ground state (20 atoms, 36 k-points, further k-points of its own for the field's response): 22 s on 16 vCPUs (AMD EPYC).", "pydefect, finite-size charge corrections, 6 runs: 2 to 3 s each on 4 vCPUs, summing to 13 s.", "Its runs, timed or not, include those on the perfect crystal, and any on an element, but not those behind its hull of competing phases."]}}